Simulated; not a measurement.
{"formula": "AmOBr3", "space_group": "C2/m", "property": "band gap", "method": {"name": "HSE06, without phonons or spin–orbit coupling", "program": "dft"}, "notes": ["HSE06 exaggerates a metal's splitting of the spins, and can make a half-metal of one that really has no such gap, or no moments.", "The calculation keeps the crystal's symmetry, so it could miss a gap that needs orbitals or charges to order, or atoms to pair.", "The remaining notes are on the crystal's structure and ground state.", "Nearly all the compounds of Am from which the hull is built are copies of like elements' compounds, so a missing competing phase is likelier than usual.", "A partly filled 5f shell has several states in r²SCAN, and a calculation can end in one that is up to 0.1 eV per atom above the lowest, with another gap and another ranking of the magnetic orders. In our tests against measurement, r²SCAN bound trivalent americium too weakly, by about 0.8 eV for each Am atom, and tetravalent by 0.4. So it can make americium divalent where it really isn't.", "r²SCAN+rVV10 can give a metal moments that are too large, or that the real one lacks, and can choose the wrong order."], "caution": "Some of these results are doubtful; see the notes after them.", "structure": {"cell": {"a": 16.517, "b": 3.942, "c": 9.522, "beta": 118.47}, "sites": [["Am", "4i", 0.2095, 0, 0.3108], ["O", "4i", 0.2687, 0, 0.5839], ["Br", "4i", 0.0365, 0, 0.2679], ["Br", "4i", 0.3826, 0, 0.3525], ["Br", "4i", 0.3421, 0, 0.944]], "relaxed_in": "r²SCAN+rVV10", "starting_structure": "a guess, made by putting other elements into another crystal's structure, with its cell estimated from like compounds, by learned potentials and a fit to DFT's volumes"}, "values": {"band_gap_eV": 0.0, "gap_of_one_spin_eV": 4.55}, "ground_state": {"method": "r²SCAN+rVV10", "program": "dft", "energy_above_hull_meV_per_atom": 238, "band_gap_eV": 0.0, "band_gap_with_spin_orbit_eV": 0.0, "magnetic_order": "ferromagnetic"}, "notes_on_the_results": {"notes": ["It is a half-metal in HSE06: the minority spin has a gap of 4.55 eV, with the Fermi level about 0.5 eV above the gap's lower edge.", "In r²SCAN+rVV10 it is a half-metal too.", "The remaining notes are on the crystal's structure and ground state.", "The crystal's relaxation moved far from the starting structure.", "The ground state's moments on americium are the spins alone, without the orbital moments that spin–orbit coupling brings. The real moments on americium, and their order, may be quite different, or they may vanish.", "r²SCAN puts the filled 5f levels of americium too high and the empty ones too low, which can close a gap, and then makes its magnetic order unreliable. Such salts are usually insulators, so the real crystal may well have a gap."], "on_the_method": {"known_error": "In our tests HSE06 and r²SCAN disagreed on which magnets are half-metals, as on Co₂MnSi and Co₂FeSi, and we have no test of one spin's gap against measurement."}}, "run_times": {"this_property": ["HSE06 single point with band energies, 2 runs (10 atoms, 60 k-points, bands at 11 k-points, spin-polarised): 6.8 to 10 min each on 16 vCPUs.", "PBEsol+U single point, 3 runs (10 atoms, 12 k-points, spin-polarised): 13 to 20 s each on 4 vCPUs (Intel Xeon), summing to 52 s.", "PBEsol+U search for the lowest filling of the orbitals (10 atoms, 12 k-points, spin-polarised, light settings): 73 s on 4 vCPUs (Intel Xeon).", "HSE06 single point (10 atoms, 60 k-points, spin-polarised): 5.8 min on 16 vCPUs (Intel Xeon).", "HSE06 single point with band energies, with its SCF unconverged, 2 runs (10 atoms, 60 k-points, bands at 11 k-points, spin-polarised): 83 s to 3.0 min each on 16 vCPUs (Intel Xeon).", "Together these used 7.3 vCPU-hours."]}}